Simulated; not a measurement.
{"property": "capture of carriers at a defect's level", "host": "hexagonal La₂O₃", "formula": "La2O3", "space_group": "P-3m1", "defect": "N on a site of O", "symbol": "N_O", "level": "(0/-1)", "series": ["Capture at the levels of N_O in hexagonal La₂O₃", "Capture at the (0/-1) level of N_O in hexagonal La₂O₃, alone and with a neighbouring defect", "Capture at the (0/-1) level of defects on a site of O in hexagonal La₂O₃", "Capture at the (0/-1) level of N on an anion's site, in several hosts"], "method": "Every value is calculated by DFT, and not measured, in our plane-wave PAW DFT code. Each is under its method's name: the screened hybrid HSE06; DD-r²SCAN, which is r²SCAN with a share of 1/ε∞ = 0.225 of unscreened exact exchange; the middle-range hybrid HISS; or plain r²SCAN, whose gap is too narrow. The cell has 120 sites, on r²SCAN's lattice, with one mean-value k-point and smooth cutoffs centred on 510 eV (HSE06 and HISS) and 540 eV (DD-r²SCAN and r²SCAN). Each charge's start came from a search of many sites, shapes and spins in r²SCAN and HSE06, on an earlier build. HSE06 relaxed those starts. To find two states that a downhill path joins, one charge's structure is then given the other charge and relaxed. Each method relaxed both states at those spins, and followed each along the line through the minima, with closed shells kept unpolarised. Lower electronic states were searched for at both minima's structures, and not at the other points. The points take a looser SCF tolerance than the default, which moved a test's energy by under 0.2 meV. Where the carrier leaves its orbital on the defect, the difference of the two curves is extended as a straight line. Levels have Kumagai and Oba's correction (Phys. Rev. B 89, 195205), and count from that method's own band edges. The ions beyond the cell are added, as a second vibration that a point charge displaces, to the relaxation energies, Huang–Rhys factors, light, barriers and cross-sections. Cross-sections follow Alkauskas, Yan and Van de Walle (Phys. Rev. B 90, 075202), on each method's anharmonic curves. All take HSE06's electron–phonon coupling with the bands within 26 meV of the edge, uncorrected for the cell's charge, and a point charge's Sommerfeld factor at HSE06's harmonic mean mass. That analysis is by our own code. There is no spin–orbit coupling, dispersion term, vibrational entropy or narrowing of the gap by vibrations.", "lab_check": {"result": "This kind missed most of the marks that were set before it was compared with measurements. Only its levels passed. The figures are HSE06's, mostly for Si, Ge and GaN, and no gate oxide or silicon nitride was checked.", "levels": "Passed in HSE06 and DD-r²SCAN, and missed in the other two. 55 of 57 were found, and missed by 0.13 eV on average (10% of the gap), and by up to 0.67. DD-r²SCAN's missed by 0.13, HISS's by 0.18 and r²SCAN's by 0.28. Differences within a host missed by 0.14 eV, which is 90% of their mean size, though those over 0.2 eV had the right sign in 93% of pairs. The only three in oxides (Ga₂O₃ and ZnO) were all about 0.4 eV too shallow (34 to 71% of their depth). HSE06's gaps of GaN and AlN are 8% too narrow, and the other hybrids' 5 to 16% too wide. Oxides' gaps may be further off.", "relaxation_energies": "Missed. 20 were too large by 0.17 eV on average (53% of the measured mean), as an offset and not a factor, and the other hybrids' were larger still. In GaN about 0.07 eV of that comes from how the measured ones are defined. Changes within a host were good to 28%, and those over 0.1 eV had the right sign in 96% of pairs. Ten phonon energies were 37% too low, largely as they leave out the ions beyond the cell.", "light": "Missed. All 16 energies were too low, by 0.45 eV on average (17%; DD-r²SCAN's missed by 12% and HISS's by 11%) and by up to 1.3 in ZnO, though changes over 0.2 eV within a host all had the right sign. Ten widths in GaN were within 11% on average, but their order was unreliable.", "cross_sections": "Missed badly. 30 of 44 got a value. The 16 that release under three times their relaxation energy were off by a median factor of 10, and by up to 10⁵. The other 14 were off by a median factor of about 6,000, and by up to 10¹⁰ or more, nearly all too low, as were all 7 at attractive centres.", "barriers": "Missed. The cross-sections' own had a value for only 11, which missed by 0.02 eV on average, or as much as their size. Of the 16 classical barriers on the curves, 8 were under 0.1 eV, and the rest were 0.12 to 2.3 eV. So a high barrier or a small cross-section here doesn't show that the real capture is slow."}, "known_error": "A random sample, of 69 levels of 25 defects, was repeated in HSE06 in a cell about twice as large, at one k-point. In gaps over 2 eV the levels moved by 0.3% of the gap on average, the relaxation energies by 1.5% of their mean and the barriers by 5% of theirs. In narrower gaps those were 1.3%, 7% and 27%, the last mostly in a few cases. Cross-sections typically moved under twofold, but at worst by over 10⁵ (in Ge). By the later, fuller set of those repeats, about one in nine distances between the minima, and one in seven Huang–Rhys factors, moved by 10% or more. Searching 26 crossings in all coordinates changed their barriers by about 20% of their mean, and lowered 5 by over 0.1 eV. In a small cell, VASP's HSE06 repeated 172 sums of the two relaxation energies to 0.3% of their mean in the wider gaps, and to 0.5% in the narrower. In one more it ended in another electronic state, and was 55% higher. A barrier that rests on an extended curve is rough. Searching 61 defects again, with three times the random moves, found a lower state at 7 of their 183 stable charges (4%).", "definitions": "Q is the mass-weighted distance along the straight line from the higher charge's minimum (x = 0) to the lower's (x = 1). A charge's relaxation energy is its energy at the other's structure above its own minimum. Its phonon energy is from the cell's curvature along Q about that minimum, and its Huang–Rhys factor counts the phonons in its relaxation. A barrier on the curves is the least classical energy at which the two states meet, with the carrier at its band's edge. Tunnelling or a crossing off the line can make a real activation energy far lower, and a repulsive centre's field adds to it. Marcus's is (released − λ)²/4λ, for the mean relaxation energy λ, where the two are within twofold. A capture is inverted if it releases more than the final charge's relaxation energy. Light's energies are vertical ones, between the level and that band's edge. They're given where they lie in the gap and both charges keep the carrier on the defect, and don't show that it glows. A width is at half height, for a Gaussian. It takes one vibration along the line for all those in the cell, and so is narrower than they would give wherever soft and stiff ones both take part. A cross-section is for direct capture by many phonons alone, into one final structure, and is the coefficient over √(3kT/m), with the density-of-states mass. It leaves out capture through excited or hydrogen-like states, other vibrations, Auger capture and light, so a real one can be far larger. The carrier is taken to be in its band, though many oxides trap holes by themselves. A host's atom between the sites, with an empty site beside it, has sometimes just swung aside by about 1 Å, with its bonds whole. A small v is a vacancy.", "notes_with_values_in_HSE06_unless_they_name_another_method": ["In this host HSE06 traps a hole with no defect, about 0.29 eV from its band's edge. So a defect binds one only by as much as its level is deeper than that.", "Some of these results are doubtful; see the notes after them."], "band_gap_eV": {"HSE06": 5.24, "DD-r²SCAN": 6.03, "HISS": 5.89, "r²SCAN": 4.23}, "level_above_valence_band_eV": {"HSE06": 2.3, "DD-r²SCAN": 2.9, "HISS": 3.02, "r²SCAN": 1.6}, "distance_between_the_minima_u½Å": {"HSE06": 2.88, "DD-r²SCAN": 2.79, "HISS": 2.85, "r²SCAN": 2.66}, "longest_move_of_an_atom_Å": {"HSE06": 0.08, "DD-r²SCAN": 0.08, "HISS": 0.08, "r²SCAN": 0.08}, "part_of_each_relaxation_energy_from_ions_beyond_the_cell_eV": 0.31, "states": [{"charge": 0, "net_spin_μB": 1, "structure_in_HSE06": "One N lies on a 6-fold site of O, with 6 La at 2.76 Å and 6 O at 3.14 to 3.15 Å. Only an atom's twelve nearest neighbours are counted, and others may be as near as the last.", "relaxation_energy_eV": {"HSE06": 0.87, "DD-r²SCAN": 0.88, "HISS": 0.92, "r²SCAN": 0.79}, "phonon_energy_meV": {"HSE06": 24, "DD-r²SCAN": 25, "HISS": 25, "r²SCAN": 24}, "Huang_Rhys_factor": {"HSE06": 28.0, "DD-r²SCAN": 28.0, "HISS": 29.0, "r²SCAN": 25.0}}, {"charge": -1, "net_spin_μB": 0, "structure_in_HSE06": "One N lies on a 6-fold site of O, with 6 La at 2.68 to 2.69 Å and 6 O at 3.19 Å. Only an atom's twelve nearest neighbours are counted, and others may be as near as the last.", "relaxation_energy_eV": {"HSE06": 0.89, "DD-r²SCAN": 0.9, "HISS": 0.93, "r²SCAN": 0.82}, "phonon_energy_meV": {"HSE06": 24, "DD-r²SCAN": 25, "HISS": 25, "r²SCAN": 25}, "Huang_Rhys_factor": {"HSE06": 29.0, "DD-r²SCAN": 28.0, "HISS": 29.0, "r²SCAN": 26.0}}], "electron_capture": {"reaction": "N_O(0) + e⁻ → N_O(-1)", "centre": "neutral", "energy_released_eV": {"HSE06": 2.94, "DD-r²SCAN": 3.13, "HISS": 2.87, "r²SCAN": 2.62}, "Marcus's_barrier_eV": {"HSE06": 1.21, "DD-r²SCAN": 1.41, "HISS": 1.03, "r²SCAN": 1.02}, "emitted_light_eV": {"HSE06": 2.05, "DD-r²SCAN": 2.23, "HISS": 1.94, "r²SCAN": 1.8}, "its_width_at_0_K_eV": {"HSE06": 0.43, "DD-r²SCAN": 0.44, "HISS": 0.44, "r²SCAN": 0.42}, "absorbed_light_that_frees_the_carrier_eV": {"HSE06": 3.8, "DD-r²SCAN": 4.02, "HISS": 3.78, "r²SCAN": 3.41}, "doubts_on_the_cross_section": "In HSE06 the capture releases over three times its relaxation energy, where one vibration gives far too little, and other routes usually take over. The coupling along the line is very weak, as it is where symmetry forbids it, so other vibrations, or a band just past the edge, may carry the capture.", "direct_multiphonon_cross_section_at_300_K_cm²": {"HSE06": "under 1e-24", "DD-r²SCAN": "under 1e-24", "HISS": "under 1e-24", "r²SCAN": "under 1e-24"}, "in_HSE06": {"coupling_eV_per_u½Å": 0.0001, "coupling_taken_at": "N_O(-1)", "Sommerfeld_factor_at_300_K": 1.0}}, "hole_capture": {"reaction": "N_O(-1) + h⁺ → N_O(0)", "centre": "attractive", "energy_released_eV": {"HSE06": 2.3, "DD-r²SCAN": 2.9, "HISS": 3.02, "r²SCAN": 1.6}, "Marcus's_barrier_eV": {"HSE06": 0.58, "DD-r²SCAN": 1.13, "HISS": 1.2, "r²SCAN": 0.2}, "emitted_light_eV": {"HSE06": 1.43, "DD-r²SCAN": 2.01, "HISS": 2.11, "r²SCAN": 0.81}, "its_width_at_0_K_eV": {"HSE06": 0.42, "DD-r²SCAN": 0.43, "HISS": 0.44, "r²SCAN": 0.41}, "absorbed_light_that_frees_the_carrier_eV": {"HSE06": 3.19, "DD-r²SCAN": 3.8, "HISS": 3.95, "r²SCAN": 2.42}, "doubts_on_the_cross_section": "The coupling along the line is very weak, as it is where symmetry forbids it, so other vibrations, or a band just past the edge, may carry the capture. An attractive centre often captures much faster through its hydrogen-like states.", "direct_multiphonon_cross_section_at_300_K_cm²": {"HSE06": 6.1e-22, "DD-r²SCAN": "under 1e-24", "HISS": "under 1e-24", "r²SCAN": 6.5e-18}, "in_HSE06": {"coupling_eV_per_u½Å": 0.0025, "coupling_taken_at": "N_O(0)", "Sommerfeld_factor_at_300_K": 8.5, "coefficient_at_300_K_cm³_per_s": 4.7e-15, "cross_section_cm²": {"150 K": 4.2e-23, "450 K": 7.7e-21}, "its_activation_energy_near_300_K_eV": 0.15}}, "agreement_between_methods": {"the_level_lies": {"in the gap's lower half": "HSE06, DD-r²SCAN and r²SCAN", "in the gap's upper half": "HISS"}, "the_lower_barrier_on_the_curves_is": {"the hole's": "HSE06, DD-r²SCAN and r²SCAN", "the electron's": "HISS"}, "the_electron's_capture_is": {"inverted": "HSE06, DD-r²SCAN, HISS and r²SCAN"}, "the_hole's_capture_is": {"inverted": "HSE06, DD-r²SCAN, HISS and r²SCAN"}, "range_of_λ_among_the_hybrids_as_percent_of_its_mean": 5}, "atoms_in_HSE06": {"orbital_that_takes_the_carrier": "By Löwdin's projections at x = 0.5 and one k-point, which can make like atoms differ, it has 68% on N1 (mostly p), and 1% on the half of the atoms that is furthest from the defect.", "bonds_and_near_distances_that_change_most_Å_from_0_to_-1": ["La5–N1 2.764 → 2.686", "La1–N1 2.760 → 2.683", "La6–N1 2.764 → 2.687", "La2–N1 2.760 → 2.684", "La4–N1 2.760 → 2.684", "La3–N1 2.761 → 2.685"], "columns": "atom | place at x = 0, in Å from the defect's middle | move to x = 1, in Å | moments at x = 0 and 1, in μB | Bader charges likewise", "nearest_atoms": ["N1 | 0.00 0.00 0.00 | 0.00 0.00 0.00 | 0.77 0.00 | -1.39 -1.87", "La1 | -1.99 -1.15 1.52 | 0.07 0.04 -0.02 | 0.03 0.00 | 2.12 2.10", "La2 | -1.99 1.15 -1.52 | 0.07 -0.04 0.02 | 0.03 0.00 | 2.12 2.10", "La3 | 1.99 1.15 -1.53 | -0.07 -0.04 0.02 | 0.03 0.00 | 2.12 2.10", "La4 | 1.99 -1.15 1.53 | -0.07 0.04 -0.02 | 0.03 0.00 | 2.12 2.10", "La5 | 0.00 2.30 1.53 | 0.00 -0.08 -0.02 | 0.03 0.00 | 2.12 2.10", "La6 | 0.00 -2.31 -1.53 | 0.00 0.08 0.02 | 0.03 0.00 | 2.12 2.10", "O1 | -1.96 1.13 2.18 | -0.04 0.02 0.03 | 0.01 0.00 | -1.40 -1.40", "O2 | 1.96 -1.13 -2.18 | 0.04 -0.02 -0.03 | 0.01 0.00 | -1.40 -1.40", "O3 | -1.96 -1.13 -2.18 | -0.04 -0.02 -0.03 | 0.01 0.00 | -1.40 -1.40", "O4 | 1.96 1.13 2.18 | 0.04 0.02 0.03 | 0.01 0.00 | -1.40 -1.40", "O5 | 0.00 2.26 -2.18 | 0.00 0.04 -0.02 | 0.01 0.00 | -1.40 -1.40", "O6 | 0.00 -2.26 2.18 | 0.00 -0.04 0.02 | 0.01 0.00 | -1.40 -1.40"]}, "curves_in_HSE06": {"columns": "x | Q in u½Å | the cell's energy in eV above its own minimum, of N_O(0) | of N_O(-1). Brackets mark a point that the curve leaves out, as one charge's electrons are changing their state there or before it, and a dash one that wasn't obtained.", "points": ["-2.13 | -6.16 | 2.603 | 5.561", "-1.57 | -4.53 | 1.402 | 3.761", "-1.03 | -2.97 | 0.601 | 2.359", "-0.50 | -1.44 | 0.141 | 1.292", "0.00 | 0.00 | 0.000 | 0.578", "0.25 | 0.72 | 0.035 | 0.326", "0.50 | 1.44 | 0.140 | 0.145", "0.75 | 2.16 | 0.315 | 0.036", "1.00 | 2.88 | 0.559 | 0.000", "1.49 | 4.30 | 1.236 | 0.141", "2.01 | 5.80 | 2.231 | 0.602", "2.54 | 7.32 | (3.473) | 1.402", "3.09 | 8.90 | – | 2.603"]}, "host_crystal": {"primitive_cell_Å": ["3.9352 0.0000 0.0000", "-1.9676 3.4080 0.0000", "0.0000 0.0000 6.1270"], "supercell_matrix": [[2, 4, 0], [2, -2, 0], [-1, -2, -2]], "nearest_image_Å": 13.6, "means_over_directions_in_r²SCAN": {"optical_permittivity": 4.45, "static_permittivity": 26.2, "mean_longitudinal_optical_phonon_meV": 64}, "masses_of_one_band_and_valley_in_HSE06": {"electron": {"density_of_states": 1.0, "harmonic_mean": 1.0}, "hole": {"density_of_states": 2.3, "harmonic_mean": 1.9}}}, "notes_on_the_results": {"notes_with_values_in_HSE06_unless_they_name_another_method": ["When the lowest N_O(-1) was given a hole, it relaxed to a state 0.52 eV above the lowest N_O(0)."]}, "run_times": ["HSE06 relaxation and search for lower electronic states in our DFT code, 4 runs (120 atoms): 23 to 63 s each on one H100.", "HSE06 in our DFT code: both charges' relaxations, the points of both curves, and the searches for lower electronic states (120 atoms): 210 s on one H100.", "HSE06 relaxation of the perfect supercell, and band edges in the primitive cell, in our DFT code (120 atoms): 19 s on one H200.", "HSE06 electron–phonon couplings with the band edges in our DFT code (120 atoms): 212 s on one H100.", "DD-r²SCAN in our DFT code: both charges' relaxations, the points of both curves, and the searches for lower electronic states (120 atoms): 349 s on one H100.", "DD-r²SCAN relaxation of the perfect supercell, and band edges in the primitive cell, in our DFT code (120 atoms): 19 s on one H200.", "HISS in our DFT code: both charges' relaxations, the points of both curves, and the searches for lower electronic states (120 atoms): 326 s on one H100.", "HISS relaxation of the perfect supercell, and band edges in the primitive cell, in our DFT code (120 atoms): 31 s on one H200.", "r²SCAN in our DFT code: both charges' relaxations, the points of both curves, and the searches for lower electronic states (120 atoms): 1,101 s on 32 vCPUs (Intel Xeon 6975P-C).", "r²SCAN relaxation of the perfect supercell, and band edges in the primitive cell, in our DFT code (120 atoms): 18 s on 32 vCPUs (AMD EPYC)."]}